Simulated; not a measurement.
{"formula": "Li2FeF5", "space_group": "C2/c", "property": "phonon spectrum", "method": {"name": "harmonic phonons by finite displacements in r²SCAN+U", "program": "The DFT code for the forces and phonopy 4.13 for the interpolation, with our own scripts for the force constants and sums", "known_error": "In our tests of r²SCAN on magnetic insulators, mostly with a U, the highest optical frequency at Γ, without any longitudinal shift, was typically 1% from the measured one and at worst 35% (17 crystals), and the entropy, which lacks the spins' part, up to 22% too low (4)."}, "notes": ["The force constants are from frozen waves at 6 distinct wavevectors, on a superlattice that is at least 10 Å across.", "The LO–TO splitting is from Born charges and ε∞ found by perturbation theory with PBEsol+U, on the crystal as relaxed in PBEsol+U, with a U of 3.5 eV on Fe, so the longitudinal modes and the highest frequency are less sure than the rest.", "The optical frequencies at Γ are without the shift of the longitudinal modes.", "The sums over the modes are given whether or not the crystal survives to each temperature, and leave out anharmonicity, thermal expansion and the spins' part.", "An instability between the calculated wavevectors could be missed, as could a weak one to a uniform strain.", "The Debye temperature is that of a Debye spectrum with the same mean frequency, and can lie far from the usual one, which rests on the sound waves.", "The dispersion's lines are in the reciprocal axes of the conventional cell, and run from Γ up to the wave that doubles the primitive cell. A point with * is interpolated, which is least sure for the lowest branches, and can make a real mode imaginary. At ζ = 0 the longitudinal modes have their shift for that direction.", "Wavevectors q are in the reciprocal axes of the conventional cell.", "The remaining notes are on the crystal's structure and ground state.", "In our tests on five chlorides and bromides, the gap in r²SCAN with a U was up to 1.5 eV too narrow. We have tested no fluoride, whose gap may be several eV too narrow.", "r²SCAN+U can choose the wrong magnetic order, or give one to a crystal that really has none."], "structure": {"cell": {"a": 9.975, "b": 5.054, "c": 7.14, "beta": 111.65}, "sites": [["Li", "8f", 0.1362, 0.4818, 0.2304], ["Fe", "4a", 0, 0, 0], ["F", "4e", 0, 0.819, 0.25], ["F", "8f", 0.0821, 0.3247, 0.4508], ["F", "8f", 0.185, 0.1471, 0.1481]], "relaxed_in": "r²SCAN+U (U = 2.5 eV on Fe)", "starting_structure": "a calculated one from the Materials Project"}, "values": {"has_imaginary_modes": false, "highest_frequency_cm-1": 652, "optical_frequencies_at_gamma_cm-1": [106, 111, 128, 138, 145, 160, 169, 173, 176, 189, 194, 198, 221, 227, 230, 236, 241, 242, 252, 271, 278, 282, 285, 311, 325, 327, 346, 359, 369, 383, 408, 415, 416, 417, 424, 446, 449, 449, 465, 483, 514, 521, 521, 546, 569], "highest_longitudinal_frequency_at_gamma_cm-1": 652, "frequencies_at_zone_boundary_cm-1": {"q = (1, 0, 0)": [63, 76, 90, 106, 108, 119, 124, 153, 153, 167, 178, 186, 199, 201, 216, 218, 225, 238, 238, 245, 252, 256, 272, 273, 276, 283, 311, 316, 317, 340, 353, 353, 374, 409, 412, 418, 419, 429, 429, 451, 473, 473, 501, 534, 546, 546, 595, 600], "q = (1, 0, 1/2)": [66, 66, 94, 94, 142, 142, 146, 146, 158, 158, 184, 184, 194, 194, 215, 215, 233, 233, 244, 244, 266, 266, 274, 274, 288, 288, 301, 301, 326, 326, 347, 347, 383, 383, 414, 414, 429, 429, 445, 445, 475, 475, 515, 515, 552, 552, 596, 596], "q = (0, 0, 1/2)": [72, 72, 76, 76, 136, 136, 143, 143, 150, 150, 171, 171, 194, 194, 196, 196, 234, 234, 255, 255, 259, 259, 288, 288, 303, 303, 318, 318, 330, 330, 367, 367, 397, 397, 409, 409, 434, 434, 443, 443, 474, 474, 503, 503, 539, 539, 594, 594], "q = (1/2, 1/2, 0)": [72, 80, 101, 113, 130, 131, 134, 146, 151, 155, 167, 181, 181, 189, 201, 217, 220, 229, 239, 247, 250, 256, 256, 269, 273, 296, 308, 320, 323, 338, 344, 367, 368, 379, 427, 429, 434, 437, 445, 462, 464, 482, 516, 525, 540, 555, 584, 596], "q = (1/2, 1/2, 1/2)": [91, 93, 112, 114, 125, 130, 139, 140, 147, 161, 173, 175, 180, 200, 207, 218, 224, 231, 236, 238, 256, 262, 265, 279, 284, 294, 302, 306, 317, 323, 353, 360, 381, 390, 406, 414, 436, 437, 438, 456, 472, 474, 520, 529, 556, 573, 574, 577]}, "dispersion_cm-1": {"(ζ, 0, 0)": {"ζ = 0": [0, 0, 0, 106, 111, 131, 138, 145, 161, 169, 176, 176, 189, 194, 200, 221, 227, 236, 239, 242, 251, 267, 271, 278, 285, 285, 311, 325, 327, 346, 369, 369, 383, 408, 415, 416, 417, 424, 449, 449, 458, 465, 501, 521, 521, 546, 569, 651], "ζ = 1/2*": [43, 49, 78, 100, 108, 124, 134, 151, 159, 166, 174, 176, 193, 200, 204, 222, 226, 236, 239, 240, 259, 264, 271, 274, 281, 290, 306, 313, 327, 342, 357, 363, 379, 399, 402, 413, 431, 434, 437, 447, 473, 475, 503, 529, 540, 544, 559, 637], "ζ = 1": [63, 76, 90, 106, 108, 119, 124, 153, 153, 167, 178, 186, 199, 201, 216, 218, 225, 238, 238, 245, 252, 256, 272, 273, 276, 283, 311, 316, 317, 340, 353, 353, 374, 409, 412, 418, 419, 429, 429, 451, 473, 473, 501, 534, 546, 546, 595, 600]}, "(0, ζ, 0)": {"ζ = 0": [0, 0, 0, 106, 115, 128, 138, 145, 160, 169, 173, 176, 189, 198, 201, 227, 230, 233, 236, 241, 243, 251, 278, 282, 285, 289, 311, 327, 331, 359, 369, 374, 383, 408, 415, 417, 424, 430, 446, 449, 465, 483, 511, 514, 521, 537, 569, 629], "ζ = 1/2*": [73, 86, 100, 118, 122, 128, 142, 144, 154, 159, 164, 179, 181, 191, 202, 208, 220, 228, 237, 241, 242, 258, 258, 271, 275, 296, 317, 322, 328, 337, 350, 354, 374, 380, 421, 424, 430, 444, 450, 460, 463, 474, 521, 522, 550, 560, 575, 596], "ζ = 1": [63, 76, 90, 106, 108, 119, 124, 153, 153, 167, 178, 186, 199, 201, 216, 218, 225, 238, 238, 245, 252, 256, 272, 273, 276, 283, 311, 316, 317, 340, 353, 353, 374, 409, 412, 418, 419, 429, 429, 451, 473, 473, 501, 534, 546, 546, 595, 600]}, "(0, 0, ζ)": {"ζ = 0": [0, 0, 0, 106, 111, 128, 138, 145, 160, 169, 176, 189, 190, 194, 198, 221, 227, 236, 236, 242, 251, 271, 278, 280, 285, 311, 323, 325, 327, 346, 368, 369, 383, 408, 416, 417, 424, 444, 449, 449, 465, 472, 496, 521, 521, 546, 569, 603], "ζ = 1/4*": [36, 40, 78, 96, 111, 124, 138, 144, 165, 167, 169, 175, 188, 189, 206, 216, 230, 236, 242, 246, 260, 265, 276, 286, 291, 311, 317, 326, 329, 338, 367, 369, 386, 406, 409, 418, 427, 441, 441, 447, 469, 479, 491, 516, 529, 544, 579, 601], "ζ = 1/2": [72, 72, 76, 76, 136, 136, 143, 143, 150, 150, 171, 171, 194, 194, 196, 196, 234, 234, 255, 255, 259, 259, 288, 288, 303, 303, 318, 318, 330, 330, 367, 367, 397, 397, 409, 409, 434, 434, 443, 443, 474, 474, 503, 503, 539, 539, 594, 594]}}, "density_of_states": {"bin_width_cm-1": 40, "percent_of_modes": [0, 3, 7, 10, 9, 11, 11, 8, 7, 5, 8, 8, 3, 5, 4, 1, 0]}, "mean_frequency_cm-1": 303, "mean_frequency_by_element_cm-1": {"Li": 346, "Fe": 275, "F": 291}, "debye_temperature_of_the_mean_frequency_K": 581, "widest_gap_cm-1": 0, "zero_point_energy_meV_per_atom": 56.3, "vibrational_free_energy_meV_per_atom": {"50 K": 56, "100 K": 55, "200 K": 45, "298 K": 27, "600 K": -67, "1000 K": -248}, "vibrational_entropy_J_per_K_mol_atoms": {"50 K": 1.2, "100 K": 4.9, "200 K": 13.8, "298 K": 21.3, "600 K": 37.0, "1000 K": 49.3}, "isochoric_heat_capacity_J_per_K_mol_atoms": {"50 K": 2.8, "100 K": 8.7, "200 K": 16.9, "298 K": 20.5, "600 K": 23.7, "1000 K": 24.5}, "isochoric_specific_heat_at_298_K_J_per_g_K": 0.995, "mean_on_site_force_constant_N_per_m": {"Li": 55, "Fe": 350, "F": 118}, "rms_displacement_along_one_axis_at_298_K_Å": {"Li": 0.135, "Fe": 0.088, "F": 0.113}, "rms_displacement_along_one_axis_at_0_K_Å": {"Li": 0.091, "Fe": 0.042, "F": 0.064}, "rms_displacement_by_axis_at_298_K_Å": {"Li": {"a": 0.129, "b": 0.125, "c": 0.15}, "Fe": {"a": 0.098, "b": 0.084, "c": 0.082}, "F": {"a": 0.118, "b": 0.106, "c": 0.114}}}, "ground_state": {"method": "r²SCAN+U", "program": "dft", "energy_above_hull_meV_per_atom": 8, "magnetic_order": "antiferromagnetic"}, "notes_on_the_results": {"notes": ["The zone's boundary is listed only where a wave doubles the cell. The softest mode there has 49% of its kinetic energy on Fe and 44% on F, and moves the atoms mostly along c. Fe moves furthest.", "The spectrum has no gap wider than 6 cm⁻¹.", "The forces are those of its calculated antiferromagnetic order at 0 K."]}, "run_times": {"this_property": ["r²SCAN+U single point, 119 runs (spin-polarised): from 16 s (32 atoms, 48 k-points) to 77 s (64 atoms, 24 k-points) on 16 vCPUs, summing to 76 min.", "PBEsol+U single point (32 atoms, 36 k-points, spin-polarised): 22 s on 4 vCPUs (Intel Xeon).", "PBEsol+U single point (32 atoms, 120 k-points, spin-polarised): 25 s on 16 vCPUs (Intel Xeon).", "PBEsol+U relaxation (32 atoms, 36 k-points, spin-polarised, 6 steps): 11 s on 16 vCPUs (Intel Xeon).", "PBEsol+U single point with band energies, 2 runs (32 atoms, 120 k-points, spin-polarised): 21 s (bands at 20 k-points) and 33 s (bands at 72 k-points) on 16 vCPUs (Intel Xeon).", "PBEsol+U DFPT permittivity and Born charges with their ground state (32 atoms, 50 k-points, further k-points of its own for the field's response, spin-polarised): 43 s on 16 vCPUs (Intel Xeon).", "phonopy, phonon spectrum and thermal properties from given force constants (16 atoms): 9 s on 4 vCPUs (AMD EPYC).", "phonopy, phonon density of states from given force constants (16 atoms): 5 s on 4 vCPUs (AMD EPYC).", "phonopy, phonon dispersion from given force constants (16 atoms): 2 s on 4 vCPUs (AMD EPYC).", "Together these used 21 vCPU-hours."]}}